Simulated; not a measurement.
{"formula": "RbKPb2Cl6", "space_group": "Amm2", "property": "effective masses", "method": {"name": "r²SCAN+rVV10 without spin–orbit coupling or phonons, as the bare bands' conductivity masses, averaged over each edge's carriers at 300 K", "program": "The DFT code and BoltzTraP2 26.3.1", "known_error": "Without spin–orbit coupling, masses in compounds of Tl, Pb, Bi, Po or At can be far off, and in our tests on two lead chalcogenides were about four times the measured ones or more."}, "notes": ["A carrier's mass is the harmonic mean over directions.", "The distance to the next band is the least at one k-point, among the states within 0.1 eV of the edge.", "Spin–orbit coupling on its heavy atoms can change the masses markedly.", "Coordinates of k are in the reciprocal axes of the conventional cell.", "The remaining notes are on the crystal's structure and ground state.", "Without spin–orbit coupling, the gap in r²SCAN+rVV10 of a halide of Tl or Pb is typically about 10% too narrow.", "With spin–orbit coupling a gap in r²SCAN+rVV10 is usually too narrow, so it needn't be nearer the real one than the gap without."], "values": {"electron_mass_mₑ": 0.46, "electron_masses_by_direction_mₑ": {"along a": 0.19, "along c": 1.4, "along b": 1.5}, "electron_density_of_states_mass_mₑ": 0.72, "effective_density_of_conduction_states_at_300_K_per_cm3": 1.5e+19, "conduction_bottom_at": "zone-boundary point k = (0.5, 0, 0)", "distance_to_the_next_conduction_band_eV": 0.16, "hole_mass_mₑ": 0.4, "hole_masses_by_direction_mₑ": {"along a": 0.33, "along c": 0.45, "along b": 0.46}, "hole_density_of_states_mass_mₑ": 0.39, "effective_density_of_valence_states_at_300_K_per_cm3": 6.1e+18, "valence_top_at": "zone-boundary point k = (0.5, 0, 0)", "distance_to_the_next_valence_band_eV": 1.06}, "structure": {"cell": {"a": 5.637, "b": 10.815, "c": 10.854}, "sites": [["Rb", "2a", 0, 0, 0], ["K", "2a", 0, 0, 0.4339], ["Pb", "4e", 0.5, 0.2446, 0.7338], ["Cl", "2b", 0.5, 0, 0.1686], ["Cl", "2b", 0.5, 0, 0.8315], ["Cl", "4d", 0, 0.227, 0.2383], ["Cl", "4e", 0.5, 0.1666, 0.481]], "relaxed_in": "r²SCAN+rVV10", "starting_structure": "a calculated one, made by putting other elements into a structure from the Materials Project or the Crystallography Open Database and relaxing it with the learned potential PET-OMat"}, "ground_state": {"method": "r²SCAN+rVV10", "program": "dft", "energy_above_hull_meV_per_atom": 63, "magnetic_order": "none"}, "run_times": {"this_property": ["r²SCAN+rVV10 single point with band energies (10 atoms, 36 k-points, bands at 39 k-points): 42 s on 4 vCPUs (Intel Xeon).", "r²SCAN+rVV10 single point with band energies, 5 runs (10 atoms, 36 k-points): from 17 s (bands at 255 k-points) to 27 s (bands at 253 k-points) on 16 vCPUs (Intel Xeon), summing to 1.8 min.", "BoltzTraP2, band interpolation and Boltzmann transport (10 atoms, 4 bands, 706 irreducible k-points): 12 s on 4 vCPUs (AMD EPYC).", "Together these used 33 vCPU-minutes."]}}